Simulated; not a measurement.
{"material": "amorphous SiO₂/largely crystalline HfO₂ with an oxide layer of 50% B and 50% Ca, at 10.9×10¹⁴ cations/cm²", "family": "thinner and thicker dipole layers between amorphous silica and largely crystalline hafnia", "design": {"dopant": "B", "codopant": "Ca", "share": 50, "cations": 12}, "added_cations_1e14_per_cm2": {"B": 5.44, "Ca": 5.44}, "method": "Learned potentials made this structure. NEP89 quenched the two films, and PET-MAD relaxed them, and then, with every mass set to 25 u, melted the middle of the stack at 5000 K, held it at 3200 K for 4.5 ps, cooled it to 1400 K in 9 ps and then to 100 K, and relaxed it. r²SCAN at 500 eV (PAW, Γ point, dipole correction) then relaxed it for up to 12 steps, towards 0.12 eV/Å. Atoms tagged 0 stayed where the potentials put them, and those tagged 2 moved as one body. The undoped stacks' and crystalline oxides' values were calculated beforehand in the DFT code, with the same PAW files. A threshold shift is the vacuum step of a blank, which is the same stack with a layer of HfO₂, less this stack's. The blank's layer has as many cations as this one. What HSE06 adds to the blank is taken from a blank with eight. No cell was tested for whether bonds still join the silica to the hafnia.", "check_against_measurements": "At this dose the method failed its check. With La, Al and Y, mean shifts from the blank were 0.37 V off, where predicting no shift gives 0.29, though the three came out in the measured order. From the stack with no layer, which wasn't the check's zero, they were 0.20 V off. The measured values were interpolated or scaled from other doses, and the other elements and quantities are unchecked at this one. No measured shift was compared for B. No measured shift was compared for Ca.", "limits": "There is no silicon channel, gate metal or fixed charge, and the layer was put at the interface by hand. The potentials have no explicit long-range electrostatics. PET-MAD's energies favour large dipoles more than r²SCAN's do, so it probably exaggerates differences between layers. The slab's free faces can set its gap. The melt's height is fixed by an assumed volume for each oxide, which the added thickness mostly repeats.", "note": "This is one small glass. Its step scatters from glass to glass by 0.6 to 1.2 V, depending on the layer, so only the mean of many is a prediction. A state's shares are as the DFT code divides it among the atoms, and another division would give other shares.", "zero_of_the_shifts": "The blank only adds HfO₂ to HfO₂, which should shift nothing, yet its vacuum step lies 0.41 ± 0.05 V from that of the stack with no layer, for an unknown cause. So the zero of these shifts is unsure by about that much, and those from the blank were mostly more negative than the measured ones.", "threshold_shift_of_all_cells_V": {"mean": -0.853, "standard_error": 0.074, "cells": 128, "mean_from_the_stack_with_no_layer": -0.443}, "r2SCAN": {"vacuum_step_hafnia_less_silica_eV": 0.745, "slab_gap_eV": 3.028, "highest_filled_state_shares": {"O": 0.92, "Si": 0.0, "Hf": 0.05, "B": 0.0, "Ca": 0.03}, "lowest_empty_state_shares": {"O": 0.62, "Si": 0.32, "Hf": 0.0, "B": 0.0, "Ca": 0.06}, "threshold_shift_V": -2.591, "largest_force_left_eV_per_angstrom": 0.078, "dopants": {"B": {"effective_coordination_number": 2.92, "oxygen_bond_angstrom": 1.371, "share_of_its_oxygens_on_Si": 0.44, "share_of_its_oxygens_on_Hf": 0.25}, "Ca": {"effective_coordination_number": 4.65, "oxygen_bond_angstrom": 2.334, "share_of_its_oxygens_on_Si": 0.43, "share_of_its_oxygens_on_Hf": 0.39}}, "Si_O_Si_bridges": 42, "oxygens_on_one_Si": 12, "O_O_bonds": 0}, "structure_from_the_learned_potentials": {"cell_angstrom": [10.5, 10.5, 30.0], "elements": "O O Si O O O O Si Si O O Si O O O Si O O Si Si Si O O Si O O O Si O O Si Si O O O O O Si Si O O O Si Si O O Si O O Si O O O O O O O O O Si O Si Si O O O O Si Si O O Si O Hf O Hf O Hf Hf O O Hf Hf O O O O Hf O O O O O O O Hf O Hf O Hf O Hf O O Hf O O Hf O O O Hf O Hf O O O O O Hf O O O Hf O O O O Hf Hf O Hf Hf Hf O O O Hf O O O O O Hf B O O Ca O O B O B Ca O O Ca B B Ca O Ca O O O Ca O B O O O", "tags": "011101000101001110010010000011001100010010101110111010100001101011110111112211121121222211222112111112122111222222221111121112121221121222211222111111111111111111111111111", "positions_angstrom": [[2.293, 9.936, 7.343], [7.974, 0.607, 10.087], [4.698, 4.271, 16.334], [3.41, 4.479, 11.198], [10.026, 10.475, 7.548], [10.383, 6.102, 12.591], [7.614, 9.796, 6.239], [3.198, 8.731, 6.749], [0.568, 2.601, 8.816], [4.002, 1.445, 12.593], [9.346, 1.275, 5.451], [5.505, 1.166, 12.169], [1.461, 1.271, 8.824], [9.196, 4.045, 5.583], [5.08, 5.901, 12.775], [6.178, 6.634, 9.901], [6.07, 3.702, 17.011], [6.15, 9.936, 8.395], [1.002, 10.329, 8.242], [6.691, 5.527, 12.558], [3.392, 6.002, 7.625], [3.493, 7.612, 7.901], [9.44, 4.616, 14.554], [0.441, 7.893, 5.948], [5.853, 1.203, 6.433], [0.282, 7.858, 7.59], [1.754, 5.787, 7.691], [6.083, 5.442, 6.89], [6.47, 8.142, 10.165], [5.461, 0.212, 10.793], [0.398, 6.431, 8.4], [9.341, 2.633, 6.372], [6.865, 5.554, 10.919], [3.445, 2.26, 10.152], [2.081, 8.043, 5.676], [0.166, 2.857, 7.274], [4.703, 9.292, 6.267], [3.093, 3.808, 9.76], [6.062, 10.117, 6.778], [10.09, 9.16, 5.367], [1.518, 2.402, 12.115], [6.029, 2.026, 8.894], [3.869, 5.928, 11.671], [9.2, 10.286, 6.143], [0.884, 9.38, 9.537], [1.516, 3.794, 9.354], [0.881, 9.86, 11.09], [9.614, 5.577, 7.805], [10.179, 0.382, 11.424], [2.753, 1.627, 11.554], [9.776, 2.454, 9.749], [6.267, 6.156, 8.333], [4.51, 6.651, 10.348], [4.55, 5.86, 6.424], [1.846, 2.309, 15.598], [10.116, 6.56, 5.436], [7.469, 5.895, 6.117], [5.995, 3.833, 6.894], [8.076, 2.392, 7.352], [6.468, 0.596, 9.554], [5.431, 9.768, 14.969], [9.087, 5.544, 6.228], [9.134, 1.458, 10.834], [3.85, 4.76, 8.594], [0.657, 8.499, 11.905], [2.479, 6.723, 11.986], [7.782, 6.422, 13.339], [0.867, 6.915, 11.62], [6.465, 2.39, 7.376], [8.606, 2.439, 12.039], [0.559, 6.563, 10.014], [9.326, 6.073, 13.913], [6.386, 4.586, 20.931], [8.244, 0.682, 20.565], [4.683, 0.524, 22.624], [8.175, 1.786, 24.202], [1.026, 10.036, 18.856], [1.221, 6.105, 20.493], [2.911, 3.442, 19.273], [6.421, 2.937, 24.631], [4.618, 4.747, 19.036], [6.361, 8.56, 19.404], [9.921, 4.371, 23.1], [9.817, 1.921, 20.423], [4.682, 5.773, 22.618], [9.928, 0.495, 24.577], [1.171, 0.529, 22.619], [4.677, 7.033, 24.2], [2.921, 1.974, 20.772], [9.829, 8.167, 17.106], [9.93, 8.186, 24.629], [8.178, 8.502, 22.816], [4.68, 8.5, 22.811], [6.54, 9.891, 20.988], [9.598, 2.677, 17.421], [4.676, 1.786, 24.202], [6.633, 1.897, 20.298], [4.629, 6.101, 20.528], [9.945, 7.119, 20.649], [6.262, 3.545, 19.105], [4.751, 10.036, 19.146], [1.172, 1.786, 24.201], [10.073, 9.667, 15.339], [1.172, 3.253, 22.81], [1.174, 7.036, 24.196], [2.847, 9.95, 20.864], [1.207, 4.721, 18.998], [10.083, 3.474, 19.109], [6.431, 0.495, 24.574], [4.674, 3.247, 22.808], [2.924, 5.744, 24.562], [9.928, 9.623, 23.103], [8.17, 5.779, 22.619], [2.923, 4.366, 23.097], [8.172, 3.252, 22.812], [1.166, 5.777, 22.616], [8.153, 4.457, 19.019], [2.915, 4.649, 20.972], [6.382, 7.1, 20.854], [9.976, 8.495, 19.086], [2.962, 7.204, 20.715], [2.925, 8.184, 24.628], [4.576, 2.192, 18.867], [4.67, 0.904, 20.512], [9.912, 4.642, 20.968], [6.425, 5.744, 24.575], [1.252, 7.496, 18.938], [6.425, 8.185, 24.633], [2.922, 8.731, 19.037], [6.43, 9.619, 23.105], [8.183, 0.528, 22.621], [1.199, 0.778, 20.439], [8.185, 5.968, 20.493], [6.423, 4.37, 23.102], [8.278, 10.196, 18.744], [9.922, 2.937, 24.629], [2.925, 0.494, 24.57], [8.176, 7.033, 24.204], [2.924, 2.935, 24.627], [4.723, 7.486, 18.87], [9.888, 9.857, 20.912], [1.177, 8.503, 22.806], [9.921, 5.745, 24.572], [2.928, 9.619, 23.103], [9.036, 0.0, 14.894], [9.318, 1.321, 14.82], [7.101, 4.015, 13.048], [8.042, 2.935, 15.934], [2.374, 0.003, 11.272], [4.752, 5.766, 15.898], [2.939, 2.987, 15.897], [9.708, 7.335, 14.851], [9.84, 8.334, 15.788], [4.372, 8.894, 10.008], [7.097, 1.038, 17.079], [7.827, 9.863, 14.731], [4.916, 7.902, 16.27], [6.532, 10.21, 14.381], [7.348, 2.971, 12.213], [0.279, 2.856, 13.883], [8.091, 7.498, 19.09], [4.788, 0.476, 16.924], [4.156, 3.102, 15.209], [6.48, 0.614, 13.295], [3.279, 9.196, 17.163], [0.506, 0.971, 16.899], [1.33, 2.162, 18.853], [7.354, 10.355, 17.629], [3.186, 3.771, 17.082], [6.28, 2.449, 11.546], [6.59, 9.224, 17.42]]}, "structure_after_r2SCAN": {"cell_angstrom": [10.5, 10.5, 30.0], "elements": "O O Si O O O O Si Si O O Si O O O Si O O Si Si Si O O Si O O O Si O O Si Si O O O O O Si Si O O O Si Si O O Si O O Si O O O O O O O O O Si O Si Si O O O O Si Si O O Si O Hf O Hf O Hf Hf O O Hf Hf O O O O Hf O O O O O O O Hf O Hf O Hf O Hf O O Hf O O Hf O O O Hf O Hf O O O O O Hf O O O Hf O O O O Hf Hf O Hf Hf Hf O O O Hf O O O O O Hf B O O Ca O O B O B Ca O O Ca B B Ca O Ca O O O Ca O B O O O", "tags": "011101000101001110010010000011001100010010101110111010100001101011110111112211121121222211222112111112122111222222221111121112121221121222211222111111111111111111111111111", "positions_angstrom": [[2.293, 9.936, 7.343], [7.956, 0.607, 10.08], [4.795, 4.277, 16.078], [3.383, 4.516, 11.198], [10.026, 10.475, 7.548], [10.444, 6.063, 12.517], [7.614, 9.796, 6.239], [3.198, 8.731, 6.749], [0.568, 2.601, 8.816], [3.977, 1.447, 12.58], [9.346, 1.275, 5.451], [5.489, 1.239, 12.146], [1.461, 1.271, 8.824], [9.196, 4.045, 5.583], [5.125, 5.968, 12.71], [6.182, 6.671, 9.883], [6.165, 3.721, 16.752], [6.15, 9.936, 8.395], [1.002, 10.329, 8.242], [6.736, 5.588, 12.517], [3.392, 6.002, 7.625], [3.493, 7.612, 7.901], [9.47, 4.663, 14.484], [0.441, 7.893, 5.948], [5.853, 1.203, 6.433], [0.282, 7.858, 7.59], [1.754, 5.787, 7.691], [6.083, 5.442, 6.89], [6.435, 8.184, 10.173], [5.441, 0.247, 10.789], [0.398, 6.431, 8.4], [9.341, 2.633, 6.372], [6.913, 5.606, 10.879], [3.453, 2.28, 10.143], [2.081, 8.043, 5.676], [0.166, 2.857, 7.274], [4.703, 9.292, 6.267], [3.083, 3.823, 9.766], [6.062, 10.117, 6.778], [10.09, 9.16, 5.367], [1.497, 2.432, 12.024], [6.029, 2.026, 8.894], [3.892, 5.959, 11.643], [9.2, 10.286, 6.143], [0.879, 9.388, 9.536], [1.509, 3.8, 9.345], [0.858, 9.879, 11.086], [9.614, 5.577, 7.805], [10.156, 0.401, 11.406], [2.742, 1.638, 11.533], [9.759, 2.447, 9.714], [6.267, 6.156, 8.333], [4.521, 6.64, 10.295], [4.55, 5.86, 6.424], [1.992, 2.253, 15.364], [10.116, 6.56, 5.436], [7.469, 5.895, 6.117], [5.995, 3.833, 6.894], [8.076, 2.392, 7.352], [6.452, 0.59, 9.551], [5.536, 9.694, 14.753], [9.087, 5.544, 6.228], [9.109, 1.476, 10.817], [3.85, 4.76, 8.594], [0.644, 8.515, 11.894], [2.527, 6.813, 11.922], [7.846, 6.481, 13.262], [0.9, 6.944, 11.592], [6.465, 2.39, 7.376], [8.556, 2.498, 11.958], [0.588, 6.585, 9.994], [9.384, 6.111, 13.835], [6.492, 4.604, 20.657], [8.353, 0.716, 20.323], [4.791, 0.551, 22.362], [8.283, 1.813, 23.941], [1.149, 10.057, 18.632], [1.32, 6.117, 20.236], [3.026, 3.454, 19.029], [6.529, 2.964, 24.37], [4.724, 4.757, 18.764], [6.474, 8.565, 19.166], [10.03, 4.399, 22.839], [9.924, 1.946, 20.137], [4.791, 5.801, 22.356], [10.036, 0.523, 24.315], [1.28, 0.556, 22.358], [4.785, 7.061, 23.938], [3.044, 2.002, 20.528], [9.954, 8.375, 16.873], [10.039, 8.214, 24.368], [8.287, 8.529, 22.555], [4.788, 8.528, 22.55], [6.656, 9.913, 20.725], [9.779, 2.689, 17.115], [4.784, 1.813, 23.941], [6.747, 1.918, 20.041], [4.733, 6.113, 20.267], [10.047, 7.144, 20.425], [6.367, 3.558, 18.861], [4.86, 10.033, 18.903], [1.281, 1.814, 23.94], [10.211, 9.746, 15.004], [1.28, 3.28, 22.548], [1.283, 7.064, 23.935], [2.961, 9.979, 20.606], [1.328, 4.736, 18.729], [10.208, 3.492, 18.825], [6.54, 0.523, 24.313], [4.783, 3.275, 22.546], [3.033, 5.771, 24.3], [10.036, 9.651, 22.842], [8.279, 5.807, 22.358], [3.032, 4.394, 22.836], [8.281, 3.28, 22.55], [1.275, 5.804, 22.355], [8.264, 4.447, 18.74], [3.029, 4.682, 20.705], [6.493, 7.113, 20.594], [10.082, 8.539, 18.89], [3.069, 7.233, 20.44], [3.034, 8.211, 24.366], [4.691, 2.194, 18.608], [4.787, 0.912, 20.261], [10.026, 4.665, 20.685], [6.534, 5.771, 24.314], [1.333, 7.515, 18.691], [6.534, 8.213, 24.372], [3.012, 8.746, 18.809], [6.539, 9.646, 22.844], [8.291, 0.556, 22.359], [1.316, 0.815, 20.205], [8.302, 5.972, 20.23], [6.532, 4.398, 22.84], [8.399, 10.241, 18.492], [10.031, 2.965, 24.368], [3.034, 0.522, 24.308], [8.285, 7.061, 23.942], [3.032, 2.963, 24.366], [4.84, 7.493, 18.598], [9.995, 9.885, 20.654], [1.286, 8.531, 22.544], [10.03, 5.772, 24.31], [3.037, 9.647, 22.841], [9.135, 0.051, 14.61], [9.351, 1.376, 14.536], [7.106, 4.074, 13.01], [8.122, 2.966, 15.75], [2.36, 0.013, 11.256], [4.816, 5.766, 15.62], [3.072, 2.961, 15.64], [9.834, 7.39, 14.69], [9.971, 8.453, 15.553], [4.312, 8.898, 10.184], [7.197, 1.055, 16.83], [7.94, 9.864, 14.492], [5.003, 7.88, 16.115], [6.629, 10.205, 14.219], [7.31, 3.034, 12.157], [0.358, 2.94, 13.848], [8.214, 7.512, 18.833], [4.895, 0.449, 16.73], [4.268, 3.128, 14.927], [6.522, 0.726, 13.232], [3.36, 9.222, 16.928], [0.652, 0.921, 16.72], [1.455, 2.173, 18.602], [7.472, 10.377, 17.396], [3.306, 3.747, 16.822], [6.21, 2.544, 11.511], [6.706, 9.248, 17.187]]}, "run_times": ["melt and quench of 2 cells with the learned potential PET-MAD, 64 runs (171 atoms): 2,069 to 6,524 s each on 4 vCPUs (AMD EPYC, Intel Xeon).", "r²SCAN relaxation, 128 runs (171 atoms): 123 to 849 s each on 16 vCPUs (AMD EPYC, Intel Xeon).", "HSE06 single point, 4 runs (171 atoms): 473 to 707 s each on 16 vCPUs (AMD EPYC)."]}